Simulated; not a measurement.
{"material": "P6₃/mmc BN(0001) on Fm-3m Au(111)", "what": "A dielectric film's permittivity, and the inverse capacitance of its ideal interface, calculated in r²SCAN+rVV10", "check_against_measurements": "The interface capacitance from this method failed its check against measurements, so it is only an ideal, abrupt interface's and shouldn't be taken for a real device's. On six measured capacitors it did worse than guessing, being about 60 m²/F too low for two of amorphous Al₂O₃, for which sapphire stood in, and from 7 too low to 9 too high for the others. The permittivities were far better than guessing, but also missed the bars that were set beforehand: the static one through a few crystals with soft modes, and the electronic one narrowly.", "cell": {"method": "Both lattices are from r²SCAN+rVV10 in VASP, and the electrode is strained to fit the film. This is the pair's smallest fit, whose faces needn't be those that would grow. The learned potential PET-MAD, with D3's dispersion, relaxed 32 placings and chose the endings and how the two lie. r²SCAN+rVV10 in our DFT code then relaxed the stack to 0.01 eV/Å, within any symmetry that it nearly had, and with the electrode's last 3 Å held where that potential left it. The DFT runs have no spin. It wasn't searched for unstable modes, and nothing tests whether the two would react.", "film": {"bulk_lattice_lengths_A": [2.502, 2.502, 6.471], "atoms": 64, "thickness_between_outer_atoms_A": 22.9, "plane_at_the_interface_before_relaxing": "4 B and 4 N"}, "electrode": {"bulk_lattice_lengths_A": [4.112, 4.112, 4.112], "atoms": 15, "thickness_between_outer_atoms_A": 9.6, "plane_at_the_interface_before_relaxing": "3 Au", "strain_in_the_plane": "−0.6% and −0.6%"}, "shortest_distance_across": "3.29 Å, from the electrode's Au to the film's N"}, "definitions": "The permittivity is along the film's normal. For a film of thickness t, 1/C per area is t/(ε ε₀) plus this one interface's inverse capacitance, and a capacitor's other interface adds its own. t counts from where the film would begin if all its atoms had the density of its middle, and each Å by which that plane is moved into the film adds 11.29/ε m²/F. A negative value only means that the film acts thinner than t. The added oxide thickness is the same quantity in Å of SiO₂. The electrode's imperfect screening is included. A small part of that, the Fermi level's rise within its bands, was worked out from its levels outside the program. Here t counts from 1.67 Å above the electrode's highest atom. Our DFT code's own output counts t from the input's dielectric_boundary, midway between the two sides, and lacks that small part, so it prints another value.", "with_relaxed_ions": {"method": "r²SCAN+rVV10, on 6×6 k-points with 0.15 eV of Gaussian smearing. A charged sheet over the film draws in 3×10¹² electrons per cm², and the values come from a straight line through the potential's change in the film. The ions relax in its field, at 0 K, with the film free along its normal and in shear but clamped in its plane. Constant forces cancel those that the first relaxation left.", "program": "Our DFT code (PAW, 500 eV)", "known_error": "The permittivity was a median of 4% from measurements at room temperature, on 39 crystals, but four of the five measured above 30 came out 18 to 110% too high. The inverse capacitance failed its check, and in trials on about 40 stacks a thicker film, a tighter relaxation or an electrode's finer k-mesh moved it by up to 0.8 m²/F, but for one that then fell into another structure.", "errors_from_the_lines_bend_and_any_leak_alone": {"permittivity": 0.002, "inverse_capacitance_m2_per_F": 0.02}, "static_permittivity": 3.26, "inverse_interface_capacitance_m2_per_F": 1.7, "added_oxide_thickness_A": 0.6}, "with_frozen_ions": {"method": "r²SCAN+rVV10, on 6×6 k-points with 0.15 eV of Gaussian smearing. A charged sheet over the film draws in 3×10¹² electrons per cm², and the values come from a straight line through the potential's change in the film. The ions are frozen.", "program": "Our DFT code (PAW, 500 eV)", "known_error": "The permittivity was 5% too high on average, against 36 measured crystals. This inverse capacitance wasn't compared with measurements. A k-mesh twice as fine moved it by up to 0.3 m²/F on ten electrodes. VASP repeated it within 0.5 on five of the six stacks that had a value in both codes.", "errors_from_the_lines_bend_and_any_leak_alone": {"permittivity": 0.0005, "inverse_capacitance_m2_per_F": 0.01}, "electronic_permittivity": 2.73, "inverse_interface_capacitance_m2_per_F": 2.4, "added_oxide_thickness_A": 0.8}, "bulk_crystal": {"method": "The dielectric response of the film's bulk crystal in r²SCAN+rVV10, along the film's normal, at 0 K and in a fixed cell", "program": "our DFT code", "known_error": "Against measurements, the electronic value was 5% too high on average (41 crystals). The static one was a median of 5% off (43), but up to 60% too high where a mode is soft, and over three times too high in rutile.", "pressure_at_this_lattice_GPa": -0.4, "static_permittivity": 3.34, "electronic_permittivity": 2.77}, "structure": {"about": "As relaxed above. The first 64 atoms are the film's.", "cell_in_the_plane_A": [[5.005, 0.0], [-2.502, 4.334]], "symbols": "B N B N B N B N B N B N B N B N B N B N B N B N B N B N B N B N B N B N B N B N B N B N B N B N B N B N B N B N B N B N B N B N Au Au Au Au Au Au Au Au Au Au Au Au Au Au Au", "positions_A": "0.00 1.44 41.77; 1.25 0.72 41.77; 1.25 0.72 38.49; 0.00 1.44 38.49; 0.00 1.44 35.22; 1.25 0.72 35.22; 1.25 0.72 31.95; 0.00 1.44 31.95; 0.00 1.44 28.68; 1.25 0.72 28.68; 1.25 0.72 25.41; 0.00 1.44 25.41; 0.00 1.44 22.14; 1.25 0.72 22.14; 1.25 0.72 18.87; 0.00 1.44 18.88; -1.25 3.61 41.77; 0.00 2.89 41.77; 0.00 2.89 38.49; -1.25 3.61 38.49; -1.25 3.61 35.22; 0.00 2.89 35.22; 0.00 2.89 31.95; -1.25 3.61 31.95; -1.25 3.61 28.68; 0.00 2.89 28.68; 0.00 2.89 25.41; -1.25 3.61 25.41; -1.25 3.61 22.14; 0.00 2.89 22.14; 0.00 2.89 18.87; -1.25 3.61 18.88; 2.50 1.44 41.77; 3.75 0.72 41.77; 3.75 0.72 38.49; 2.50 1.44 38.49; 2.50 1.44 35.22; 3.75 0.72 35.22; 3.75 0.72 31.95; 2.50 1.44 31.95; 2.50 1.44 28.68; 3.75 0.72 28.68; 3.75 0.72 25.41; 2.50 1.44 25.41; 2.50 1.44 22.14; 3.75 0.72 22.14; 3.76 0.72 18.87; 2.50 1.44 18.87; 1.25 3.61 41.77; 2.50 2.89 41.77; 2.50 2.89 38.49; 1.25 3.61 38.49; 1.25 3.61 35.22; 2.50 2.89 35.22; 2.50 2.89 31.95; 1.25 3.61 31.95; 1.25 3.61 28.68; 2.50 2.89 28.68; 2.50 2.89 25.41; 1.25 3.61 25.41; 1.25 3.61 22.14; 2.50 2.89 22.14; 2.50 2.89 18.87; 1.25 3.61 18.88; -0.83 4.33 6.00; 2.50 1.44 8.45; 0.84 1.44 10.81; -0.83 4.33 13.17; 2.50 1.44 15.58; 4.17 1.44 6.00; 0.00 2.89 8.45; 3.34 2.89 10.81; 4.17 1.44 13.17; 0.00 2.89 15.57; 1.67 2.89 6.00; 2.50 4.33 8.45; 0.84 4.33 10.81; 1.67 2.88 13.17; 2.50 4.33 15.57"}, "run_times": ["structure search with the learned potential PET-MAD and D3 (79 atoms): 419 s on 16 vCPUs (AMD EPYC).", "r²SCAN+rVV10 relaxation of the stack in our DFT code (79 atoms): 161 s on 16 vCPUs (AMD EPYC).", "r²SCAN+rVV10 gating of the stack with frozen ions in our DFT code (79 atoms): 146 s on 16 vCPUs (AMD EPYC).", "r²SCAN+rVV10 gating of the stack with relaxed ions in our DFT code (79 atoms): 408 s on 16 vCPUs (AMD EPYC).", "r²SCAN+rVV10 dielectric response of the bulk crystal in our DFT code (4 atoms): 15 s on 16 vCPUs (AMD EPYC)."]}